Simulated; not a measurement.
{"material": "amorphous SiO₂/largely crystalline HfO₂ with an oxide layer of 50% Dy and 50% La, at 3.6×10¹⁴ cations/cm²", "family": "thinner and thicker dipole layers between amorphous silica and largely crystalline hafnia", "design": {"dopant": "La", "codopant": "Dy", "share": 50, "cations": 4}, "added_cations_1e14_per_cm2": {"Dy": 1.81, "La": 1.81}, "method": "Learned potentials made this structure. NEP89 quenched the two films, and PET-MAD relaxed them, and then, with every mass set to 25 u, melted the middle of the stack at 5000 K, held it at 3200 K for 4.5 ps, cooled it to 1400 K in 9 ps and then to 100 K, and relaxed it. r²SCAN in our DFT code at 500 eV (PAW, Γ point, dipole correction) then relaxed it for up to 12 steps, towards 0.12 eV/Å. Atoms tagged 0 stayed where the potentials put them, and those tagged 2 moved as one body. The undoped stacks' and crystalline oxides' values were calculated beforehand in our DFT code, with the same PAW files. A threshold shift is the vacuum step of a blank, which is the same stack with a layer of HfO₂, less this stack's. The learned potential is poor for open 4f shells, so it melted Y in place of Dy, and only the DFT relaxation tells the two apart. There Dy is trivalent, with its 4f electrons held in the core, so their levels are left out of the gap. The blank's layer has as many cations as this one. What HSE06 adds to the blank is taken from a blank with eight. No cell was tested for whether bonds still join the silica to the hafnia.", "check_against_measurements": "At this dose the method failed its check. With La, Al and Y, mean shifts from the blank were 0.165 V off, where predicting no shift gives 0.166, though the three came out in the measured order. From the stack with no layer, which wasn't the check's zero, they were 0.05 V off. The measured values were interpolated or scaled from other doses, and the other elements and quantities are unchecked at this one. Measured with Dy alone, in other stacks: about −0.25 V from a 1 nm cap, of which an unknown share reached the interface (Van Elshocht et al., Journal of Vacuum Science and Technology B 27, 209, 2009). Measured with La alone, in other stacks: −55 mV for each 10¹⁴/cm² (Suarez-Segovia et al., IEEE Electron Device Letters), and −0.35 V from a cap of unknown dose (Sato et al., VLSI Symposium 2008).", "limits": "There is no silicon channel, gate metal or fixed charge, and the layer was put at the interface by hand. The potentials have no explicit long-range electrostatics. PET-MAD's energies favour large dipoles more than r²SCAN's do, so it probably exaggerates differences between layers. The slab's free faces can set its gap. The melt's height is fixed by an assumed volume for each oxide, which the added thickness mostly repeats.", "note": "This is one small glass. Its step scatters from glass to glass by 0.6 to 1.2 V, depending on the layer, so only the mean of many is a prediction. A state's shares are as our DFT code divides it among the atoms, and another division would give other shares.", "caution": "Some of these results are doubtful; see the notes after them.", "zero_of_the_shifts": "The blank only adds HfO₂ to HfO₂, which should shift nothing, yet its vacuum step lies 0.21 ± 0.05 V from that of the stack with no layer, for an unknown cause. So the zero of these shifts is unsure by about that much, and those from the blank were mostly more negative than the measured ones.", "threshold_shift_of_all_cells_V": {"mean": -0.312, "standard_error": 0.072, "cells": 128, "mean_from_the_stack_with_no_layer": -0.099}, "r2SCAN": {"vacuum_step_hafnia_less_silica_eV": -0.951, "slab_gap_eV": 4.37, "highest_filled_state_shares": {"O": 0.96, "Si": 0.0, "Hf": 0.04, "Dy": 0.0, "La": 0.0}, "lowest_empty_state_shares": {"O": 0.6, "Si": 0.09, "Hf": 0.13, "Dy": 0.07, "La": 0.12}, "threshold_shift_V": -0.72, "largest_force_left_eV_per_angstrom": 0.031, "dopants": {"Dy": {"effective_coordination_number": 5.62, "oxygen_bond_angstrom": 2.257, "share_of_its_oxygens_on_Si": 0.3, "share_of_its_oxygens_on_Hf": 1.0}, "La": {"effective_coordination_number": 4.98, "oxygen_bond_angstrom": 2.391, "share_of_its_oxygens_on_Si": 0.6, "share_of_its_oxygens_on_Hf": 0.6}}, "Si_O_Si_bridges": 42, "oxygens_on_one_Si": 12, "O_O_bonds": 0}, "structure_from_the_learned_potentials": {"cell_angstrom": [10.5, 10.5, 28.0], "elements": "O Si O O O O O O O O O O O Si Si Si O O Si Si O O O O Si Si O Si Si O Si O Si O O O O Si O Si Si O O O Si O O O O O Si O O O O O O O Si O Si O Si O O Si Si Si Si O O O Hf O O Hf Hf O O O O O O O O O O O O Hf O O O Hf O Hf O O O O O O Hf O Hf O O Hf Hf Hf O O Hf O O O Hf Hf O O O O Hf O Hf Hf O Hf O Hf O Hf O O Hf Hf O O O Hf O O O Hf O Dy O O La O Dy O O La", "tags": "0110011100010000110011011111000110010011100000101001011000011110001100111112112222211121222111121121222111221121222211221121212211222112221112121111111111", "positions_angstrom": [[9.02, 7.674, 6.204], [0.565, 7.454, 13.694], [3.139, 7.563, 10.897], [6.569, 7.898, 8.814], [5.704, 0.952, 7.856], [0.323, 8.331, 15.049], [6.459, 6.566, 12.752], [10.134, 1.208, 11.339], [7.184, 9.766, 6.266], [5.627, 4.313, 5.638], [6.888, 3.154, 7.523], [2.107, 1.41, 12.637], [9.786, 10.264, 6.164], [10.114, 6.482, 6.542], [3.222, 9.884, 6.484], [6.782, 3.162, 5.894], [1.072, 3.495, 11.772], [4.361, 3.756, 15.197], [4.653, 4.762, 6.904], [9.652, 3.538, 6.178], [5.521, 5.958, 10.425], [2.342, 4.846, 9.877], [3.261, 10.345, 8.036], [5.768, 2.537, 9.93], [5.489, 5.476, 12.002], [2.27, 6.512, 10.013], [1.98, 9.773, 10.306], [0.888, 4.694, 10.664], [9.175, 4.836, 8.8], [6.327, 1.685, 5.404], [5.993, 0.391, 6.332], [7.782, 10.339, 10.298], [2.512, 8.906, 11.595], [0.166, 2.249, 6.037], [3.303, 5.57, 6.479], [1.181, 6.01, 14.061], [5.41, 5.811, 7.87], [2.508, 6.942, 6.896], [3.6, 9.803, 12.439], [6.075, 2.483, 11.533], [7.798, 8.832, 9.558], [2.224, 7.022, 8.489], [3.272, 8.268, 6.404], [9.987, 6.098, 8.134], [8.67, 9.215, 6.694], [1.891, 0.118, 5.863], [8.215, 7.919, 10.808], [4.352, 3.371, 7.74], [7.538, 1.816, 11.878], [10.084, 5.055, 5.732], [0.534, 0.724, 6.566], [9.928, 4.299, 10.114], [1.067, 7.062, 6.185], [3.739, 1.126, 14.605], [6.218, 3.993, 12.066], [8.748, 9.251, 8.316], [8.274, 3.358, 5.323], [9.363, 3.619, 7.762], [5.638, 2.512, 8.329], [4.832, 1.664, 12.244], [8.562, 0.586, 11.536], [5.741, 1.142, 16.851], [1.15, 1.856, 11.391], [4.597, 10.316, 5.764], [0.81, 0.624, 8.196], [6.348, 6.304, 9.069], [3.633, 0.847, 13.023], [5.594, 4.646, 15.755], [2.168, 0.381, 9.086], [7.698, 5.417, 9.064], [0.866, 6.316, 10.922], [2.078, 1.741, 10.034], [0.421, 7.553, 17.271], [1.336, 8.447, 12.629], [7.305, 8.888, 18.912], [2.084, 0.784, 22.245], [2.01, 10.304, 18.474], [0.391, 3.625, 18.836], [3.834, 7.182, 22.676], [3.833, 9.989, 22.617], [7.332, 9.991, 22.625], [7.335, 1.933, 22.675], [3.834, 4.74, 22.622], [1.868, 0.98, 16.664], [7.298, 6.059, 18.461], [7.364, 0.877, 18.849], [9.074, 4.787, 20.669], [9.326, 6.248, 16.672], [9.083, 7.508, 20.861], [9.083, 0.786, 22.247], [5.582, 10.035, 20.663], [0.251, 0.914, 18.6], [2.126, 8.807, 17.12], [5.564, 10.202, 18.468], [0.322, 8.855, 18.981], [2.084, 6.034, 22.249], [9.207, 8.892, 17.028], [4.028, 5.289, 12.643], [9.073, 10.035, 20.663], [8.978, 3.606, 17.022], [7.332, 4.742, 22.63], [5.583, 4.786, 20.668], [5.585, 0.785, 22.249], [0.326, 3.167, 15.112], [3.737, 1.902, 16.512], [5.38, 8.772, 17.006], [3.834, 1.93, 22.675], [0.335, 3.371, 21.149], [7.872, 7.917, 12.804], [2.167, 4.874, 18.508], [2.082, 4.782, 20.667], [5.874, 3.7, 17.09], [3.836, 8.62, 21.146], [2.085, 2.256, 20.857], [5.584, 7.507, 20.864], [2.081, 10.031, 20.662], [3.75, 7.587, 17.423], [9.092, 5.034, 18.502], [0.332, 9.99, 22.615], [0.335, 7.182, 22.675], [3.832, 8.905, 19.037], [0.326, 6.143, 18.747], [0.334, 8.619, 21.145], [5.193, 6.062, 16.542], [7.334, 3.376, 21.152], [9.076, 10.207, 18.565], [7.335, 7.184, 22.677], [3.835, 3.371, 21.149], [3.773, 0.858, 18.339], [7.374, 2.264, 17.456], [0.336, 1.931, 22.674], [9.083, 6.036, 22.252], [5.586, 2.258, 20.863], [7.364, 3.579, 19.075], [5.545, 4.976, 18.663], [5.585, 6.035, 22.253], [9.084, 2.259, 20.861], [0.333, 4.74, 22.62], [3.879, 3.712, 19.053], [0.422, 2.43, 17.046], [3.898, 6.217, 18.854], [2.084, 7.505, 20.859], [2.132, 6.29, 16.952], [7.334, 8.625, 21.149], [8.652, 10.04, 12.796], [9.255, 9.923, 15.068], [9.547, 6.976, 13.206], [2.291, 3.439, 16.997], [9.275, 4.804, 14.818], [8.939, 1.025, 16.671], [7.303, 7.63, 16.888], [7.688, 8.491, 14.771], [6.976, 4.784, 14.989], [2.476, 4.174, 13.939]]}, "structure_after_r2SCAN": {"cell_angstrom": [10.5, 10.5, 28.0], "elements": "O Si O O O O O O O O O O O Si Si Si O O Si Si O O O O Si Si O Si Si O Si O Si O O O O Si O Si Si O O O Si O O O O O Si O O O O O O O Si O Si O Si O O Si Si Si Si O O O Hf O O Hf Hf O O O O O O O O O O O O Hf O O O Hf O Hf O O O O O O Hf O Hf O O Hf Hf Hf O O Hf O O O Hf Hf O O O O Hf O Hf Hf O Hf O Hf O Hf O O Hf Hf O O O Hf O O O Hf O Dy O O La O Dy O O La", "tags": "0110011100010000110011011111000110010011100000101001011000011110001100111112112222211121222111121121222111221121222211221121212211222112221112121111111111", "positions_angstrom": [[9.02, 7.674, 6.204], [0.753, 7.261, 13.461], [3.263, 7.524, 10.804], [6.569, 7.898, 8.814], [5.704, 0.952, 7.856], [0.659, 8.101, 14.852], [6.507, 6.601, 12.695], [10.196, 1.191, 11.316], [7.184, 9.766, 6.266], [5.627, 4.313, 5.638], [6.888, 3.154, 7.523], [2.214, 1.356, 12.595], [9.786, 10.264, 6.164], [10.114, 6.482, 6.542], [3.222, 9.884, 6.484], [6.782, 3.162, 5.894], [1.12, 3.465, 11.76], [4.808, 3.587, 14.985], [4.653, 4.762, 6.904], [9.652, 3.538, 6.178], [5.524, 5.95, 10.404], [2.391, 4.799, 9.832], [3.261, 10.345, 8.036], [5.84, 2.555, 9.902], [5.562, 5.481, 11.973], [2.344, 6.465, 9.986], [2.005, 9.742, 10.257], [0.951, 4.661, 10.65], [9.175, 4.836, 8.8], [6.327, 1.685, 5.404], [5.993, 0.391, 6.332], [7.777, 10.311, 10.288], [2.627, 8.864, 11.482], [0.166, 2.249, 6.037], [3.303, 5.57, 6.479], [1.326, 5.794, 13.773], [5.41, 5.811, 7.87], [2.508, 6.942, 6.896], [3.725, 9.76, 12.301], [6.158, 2.49, 11.492], [7.809, 8.811, 9.544], [2.224, 7.022, 8.489], [3.272, 8.268, 6.404], [9.987, 6.098, 8.134], [8.67, 9.215, 6.694], [1.891, 0.118, 5.863], [8.317, 7.871, 10.727], [4.352, 3.371, 7.74], [7.608, 1.795, 11.844], [10.084, 5.055, 5.732], [0.534, 0.724, 6.566], [9.971, 4.316, 10.104], [1.067, 7.062, 6.185], [3.993, 1.018, 14.468], [6.3, 4.001, 12.004], [8.748, 9.251, 8.316], [8.274, 3.358, 5.323], [9.363, 3.619, 7.762], [5.638, 2.512, 8.329], [4.893, 1.663, 12.12], [8.618, 0.555, 11.488], [6.16, 1.006, 16.598], [1.213, 1.838, 11.392], [4.597, 10.316, 5.764], [0.81, 0.624, 8.196], [6.348, 6.304, 9.069], [3.759, 0.786, 12.909], [6.056, 4.502, 15.442], [2.168, 0.381, 9.086], [7.698, 5.417, 9.064], [0.957, 6.283, 10.912], [2.121, 1.733, 10.022], [0.865, 7.364, 16.958], [1.449, 8.378, 12.481], [7.755, 8.672, 18.617], [2.554, 0.551, 21.924], [2.453, 10.081, 18.189], [0.848, 3.409, 18.542], [4.303, 6.95, 22.355], [4.303, 9.756, 22.296], [7.802, 9.758, 22.304], [7.805, 1.7, 22.354], [4.304, 4.507, 22.301], [2.318, 0.826, 16.486], [7.75, 5.854, 18.232], [7.812, 0.663, 18.552], [9.544, 4.554, 20.348], [9.733, 6.062, 16.414], [9.552, 7.275, 20.54], [9.553, 0.553, 21.926], [6.052, 9.802, 20.342], [0.681, 0.703, 18.349], [2.58, 8.618, 16.792], [6.008, 10.008, 18.173], [0.796, 8.635, 18.671], [2.554, 5.801, 21.928], [9.65, 8.712, 16.769], [4.117, 5.297, 12.62], [9.542, 9.802, 20.342], [9.418, 3.42, 16.736], [7.801, 4.509, 22.309], [6.052, 4.553, 20.347], [6.055, 0.552, 21.927], [0.695, 2.91, 14.851], [4.162, 1.784, 16.369], [5.826, 8.602, 16.712], [4.303, 1.698, 22.354], [0.804, 3.138, 20.828], [8.018, 7.837, 12.722], [2.61, 4.702, 18.178], [2.551, 4.549, 20.345], [6.466, 3.587, 16.751], [4.305, 8.387, 20.825], [2.554, 2.023, 20.536], [6.054, 7.274, 20.542], [2.551, 9.798, 20.341], [4.206, 7.404, 17.1], [9.538, 4.84, 18.208], [0.801, 9.757, 22.293], [0.804, 6.95, 22.354], [4.283, 8.677, 18.724], [0.806, 5.924, 18.424], [0.804, 8.386, 20.824], [5.668, 5.902, 16.258], [7.804, 3.143, 20.831], [9.527, 10.017, 18.289], [7.805, 6.951, 22.356], [4.304, 3.138, 20.828], [4.224, 0.638, 18.112], [7.827, 2.067, 17.171], [0.805, 1.698, 22.353], [9.552, 5.804, 21.931], [6.056, 2.025, 20.542], [7.825, 3.354, 18.773], [5.999, 4.785, 18.349], [6.054, 5.802, 21.932], [9.554, 2.026, 20.54], [0.802, 4.508, 22.299], [4.357, 3.453, 18.64], [0.823, 2.218, 16.794], [4.331, 5.999, 18.524], [2.553, 7.272, 20.538], [2.584, 6.092, 16.597], [7.803, 8.392, 20.828], [8.765, 9.969, 12.694], [9.662, 9.763, 14.835], [9.7, 6.873, 13.039], [2.666, 3.316, 16.625], [9.647, 4.591, 14.539], [9.409, 0.852, 16.398], [7.755, 7.446, 16.68], [8.011, 8.42, 14.648], [7.374, 4.685, 14.583], [2.766, 4.017, 13.972]]}, "notes_on_the_results": {"known_limit": "Where our DFT code holds a lanthanide's 4f shell in the core, it uses pslibrary's PAW files with an added f projector. That projector was set by agreement with VASP, so a repeat in VASP isn't wholly independent. "}, "run_times": ["melt and quench of 2 cells with the learned potential PET-MAD, 64 runs (154 atoms): 1,974 to 5,751 s each on 4 vCPUs (AMD EPYC, Intel Xeon).", "r²SCAN relaxation in our DFT code, 128 runs (154 atoms): 101 to 719 s each on 16 vCPUs (AMD EPYC, Intel Xeon).", "HSE06 single point in our DFT code, 4 runs (154 atoms): 476 to 935 s each on 16 vCPUs (AMD EPYC, Intel Xeon)."]}